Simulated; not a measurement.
{"formula": "FeMo2Te4", "space_group": "P1", "property": "band gap", "method": {"name": "HSE06, without phonons or spin–orbit coupling", "program": "dft", "known_error": "In our tests HSE06 left no gap in two magnets that are measured to have one of about 1 eV or more."}, "notes": ["The calculation keeps the crystal's symmetry, so it could miss a gap that needs orbitals or charges to order, or atoms to pair.", "Spin–orbit coupling, which is left out, can open a gap in a partly filled 4d or 5d shell.", "The remaining notes are on the crystal's structure and ground state.", "r²SCAN+rVV10 can give a metal moments that are too large, or that the real one lacks, and can choose the wrong order.", "r²SCAN puts the magnetic metals Cr, Fe and Co too low in energy beside many of their compounds, so this crystal's energy above the hull may be too high."], "caution": "The crystal's structure or ground state is in some doubt; see the notes after the results.", "structure": {"cell": {"a": 6.984, "b": 7.107, "c": 7.089, "alpha": 93.43, "beta": 93.23, "gamma": 94.93}, "sites": [["Fe", "1a", 0, 0, 0], ["Fe", "1a", 0.1313, 0.6833, 0.1706], ["Mo", "1a", 0.0852, 0.4893, 0.8265], ["Mo", "1a", 0.2969, 0.8231, 0.8721], ["Mo", "1a", 0.7921, 0.6556, 0.9585], ["Mo", "1a", 0.9586, 0.786, 0.6615], ["Te", "1a", 0.1704, 0.1245, 0.695], ["Te", "1a", 0.2797, 0.6218, 0.5264], ["Te", "1a", 0.3224, 0.0192, 0.2081], ["Te", "1a", 0.4217, 0.5052, 0.0409], ["Te", "1a", 0.6677, 0.9757, 0.7956], ["Te", "1a", 0.7399, 0.4441, 0.6206], ["Te", "1a", 0.8269, 0.8594, 0.2918], ["Te", "1a", 0.9202, 0.3569, 0.1475]], "relaxed_in": "r²SCAN+rVV10", "starting_structure": "a guess, made by putting other elements into another crystal's structure, and relaxing or resizing it with learned potentials"}, "values": {"band_gap_eV": 0.0}, "ground_state": {"method": "r²SCAN+rVV10", "program": "dft", "energy_above_hull_meV_per_atom": 64, "band_gap_eV": 0.0, "band_gap_with_spin_orbit_eV": 0.0, "magnetic_order": "ferrimagnetic", "kind_of_order_is_decided_in_this_method": false}, "notes_on_the_results": {"notes": ["The valence and conduction bands overlap, by at least 0.11 eV.", "Neither spin has a gap at the Fermi level in HSE06.", "The remaining notes are on the crystal's structure and ground state.", "The ground state's bands, in r²SCAN+rVV10, touch or overlap only slightly, and that functional can close a real gap.", "Spin–orbit coupling takes the ground state's density of states at the Fermi level from 0.15 to 0.26 per eV per atom."]}, "run_times": {"this_property": ["HSE06 single point with band energies, 2 runs (14 atoms, 48 k-points, bands at 12 k-points, spin-polarised): 18 to 19 min each on 32 vCPUs (AMD EPYC).", "PBEsol+U single point, 8 runs (14 atoms, 8 k-points, spin-polarised): 15 to 21 s each on 4 vCPUs (AMD EPYC), summing to 2.5 min.", "PBEsol+U search for the lowest filling of the orbitals (14 atoms, 8 k-points, spin-polarised, light settings): 63 s on 4 vCPUs (AMD EPYC).", "Together these used 20 vCPU-hours."]}}